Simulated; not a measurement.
{"formula": "LiTa3O8", "space_group": "C2/c", "property": "point defect", "of": {"defect": "interstitial Li"}, "method": {"name": "r²SCAN supercell at one k-point, searched from several starting structures in PBEsol, corrected for its size, and set against HSE06's band edges", "program": "VASP 6.6.1, with our DFT code for the band edges and the permittivity, and pydefect 0.10.1 for the correction"}, "notes": ["Charges from +1 to −1 were calculated, in a supercell of 96 atoms whose images lie 10.1 Å apart. There, at one mean-value k-point, away from Γ, VASP relaxed six defect structures with PBEsol, and then, with r²SCAN, the best at each charge that the defect held. A relaxation stops, often at its first step in the second functional, once it is predicted to gain under 4 meV more in the first or 8 meV in the second, and that gain is counted. One that runs out of steps may have up to 50 meV left. The size correction (after Kumagai and Oba) uses a static permittivity of 24 to 30 by axis.", "Only its likeliest places were calculated, so a lower one may have been missed. Only the nearest neighbours are listed, so longer bonds may be left out. In such a compound of Ta, HSE06's gap may be too wide as well as too narrow, and the levels' depths err with it. The edges' error also passes into the formation energies of charged states, and of those with a shallow or localised carrier.", "The remaining notes are on the crystal's structure and ground state.", "In a wide-gap oxide of Ti, V, Nb, Ta, Mo or W, the gap in r²SCAN is typically 0 to 15% below the measured edge of absorption, by our tests."], "caution": "The crystal's structure or ground state is in some doubt; see the notes after the results.", "values": {"host_band_gap_eV": 4.94, "stable_charges": [1, 0], "further_charges_may_be_stable": true, "transition_levels": [{"charges": "+1/0", "above_valence_band_eV": 4.57, "below_conduction_band_eV": 0.37, "kind": "electron localised at the defect"}], "formation_energy_with_fermi_level_at_valence_band_top_eV": {"+1": -3.31, "0": 1.25}, "formation_energy_with_fermi_level_in_mid_gap_eV": -0.84, "growth_for_these_energies": {"favours_the_defect": "most", "chemical_potentials_from_elements_at_0_K_eV": {"Li": -1.76}, "in_equilibrium_with": ["solid LiTaO₃ from the Materials Project", "solid LiTa₄O₈ (structure by analogy)"]}, "opposite_growth": {"chemical_potentials_from_elements_at_0_K_eV": {"Li": -3.48}, "in_equilibrium_with": ["O₂ gas at 1000 K and 1 bar", "solid Ta₂O₅ (structure by analogy)"], "adds_to_formation_energy_eV": 1.72}, "unpaired_electrons": {"+1": 0, "0": 1}, "capture_of_a_carrier": {"charge_before": 0, "captures": "hole", "zero_phonon_line_eV": 4.57, "relaxation_energy_eV": 0.62, "mean_phonon_energy_meV": 91, "huang_rhys_factor": 6.8, "classical_barrier_to_nonradiative_capture_eV": 6.27, "emission_peak_if_radiative_eV": 3.95, "emission_width_at_300_K_eV": 0.58}}, "structure": {"cell": {"a": 9.429, "b": 11.566, "c": 5.045, "beta": 90.94}, "sites": [["Li", "4e", 0, 0.1572, 0.25], ["Ta", "4e", 0, 0.6692, 0.25], ["Ta", "8f", 0.2406, 0.0868, 0.7463], ["O", "8f", 0.1166, 0.3219, 0.0754], ["O", "8f", 0.1167, 0.1969, 0.6048], ["O", "8f", 0.1325, 0.4365, 0.5817], ["O", "8f", 0.1461, 0.0491, 0.064]], "relaxed_in": "r²SCAN", "starting_structure": "a measured one from the Crystallography Open Database"}, "ground_state": {"method": "r²SCAN", "program": "our DFT code", "energy_above_hull_meV_per_atom": 0, "magnetic_order": "none"}, "notes_on_the_results": {"notes": ["Aligned by the mean electrostatic potential, HSE06's valence-band top lies 0.70 eV below r²SCAN's, and its conduction-band bottom 0.33 eV above r²SCAN's, whose gap is 3.91 eV with the supercell's settings. These values leave out spin–orbit coupling, which narrows the ground state's gap by 0.03 eV. Unless it is said below, a deep level stays put while those edges move, so its depth changes by that edge's shift.", "At the level (+1/0) the electron is localised on a single Ta (one with 6 O neighbours). Its energy is taken from the orbital that it fills, in the distorted cell with that orbital empty, since r²SCAN would spread it out, and moves with the conduction-band bottom from r²SCAN to HSE06. It isn't known whether the defect can turn negative, since no starting structure put a second electron into the first one's distortion.", "At a charge of +1, it has 6 O at 1.90 to 2.27 Å. At a charge of 0 the defect has the localised electron. 56% of its orbital is on one Ta, with 14% in all on two more Ta nearby. The first Ta's 6 bonds to O, of 1.96 to 2.01 Å, lengthen by between 0.01 and 0.08 Å.", "From its element at 0 K, whatever else that would form, it costs 1.76 eV less.", "At a charge of 0 the defect can capture a hole from the valence-band top, which frees 4.57 eV. The atoms then move, by 1.5 amu^½ Å in mass-weighted distance, and give 0.62 eV to phonons, so the emission peaks at 3.95 eV. Of that relaxation, 0.28 eV is the correction for the cell's size, mostly for the ions' polarisation beyond it. The motion and its forces are only those within the cell. By the forces that set off that motion, the phonons' mean energy is 91 meV, and so the Huang–Rhys factor is 6.8. That makes the band 0.56 eV wide at half its height in the cold, and 0.58 eV at 300 K. The two states' parabolas cross 6.3 eV up, which is the classical barrier to capture without light. Any error in HSE06's gap passes into these energies. Stiff modes rule the phonons' mean energy, so the Huang–Rhys factor is a lower bound. The hole is taken from its band's edge, though by this method it first traps itself in this crystal, by 0.77 eV, which would lower the zero-phonon line by as much. In our tests in GaN, this method's emission peaks were 0.15 to 0.9 eV too low.", "O₂ is taken as no richer than at 1000 K and 1 bar, and all else is at 0 K. With the Fermi level less than 3.31 eV above the valence-band top its energy is below zero, so it would form until it had pushed the Fermi level back.", "The remaining notes are on the crystal's structure and ground state.", "The crystal's relaxation moved far from the starting structure."], "on_the_method": {"known_error": "This sort of defect wasn't checked systematically, but donors' levels deeper than 0.1 eV were 0.4 eV from measured ones on average, and anion vacancies' 0.6 eV; formation energies were 0.5 eV off for Schottky and Frenkel pairs, nearly all in halides, and a like calculation of neutral oxygen vacancies was 0.8 eV off."}}, "run_times": {"this_property": ["Our DFT code, r²SCAN single point (24 atoms, 36 k-points): 11 s on 4 vCPUs (AMD EPYC).", "Our DFT code, HSE06 single point with band energies (24 atoms, 24 k-points, bands at 3 k-points): 90 s on 16 vCPUs (AMD EPYC).", "Our DFT code, r²SCAN single point with band energies (24 atoms, 90 k-points, bands at 4 k-points): 9 s on 16 vCPUs (AMD EPYC).", "Our DFT code, r²SCAN DFPT Γ-point phonons, permittivity and Born charges with their ground state (24 atoms, 36 k-points, further k-points of its own for the field's response): 46 s on 16 vCPUs (AMD EPYC).", "pydefect, finite-size charge corrections, 9 runs: 2 to 4 s each on 4 vCPUs, summing to 24 s.", "Its runs, timed or not, include those on the perfect crystal, and any on an element, but not those behind its hull of competing phases."]}}